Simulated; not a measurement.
{"formula": "HgTe", "space_group": "Pnma", "property": "refractive index and optical absorption", "method": {"name": "r²SCAN+rVV10 by independent particles, moved to HSE06's gap, without excitons, local fields, phonons or spin–orbit coupling", "program": "dft", "known_error": "In our tests on 54 crystals with direct gaps over 1.2 eV, it missed the refractive index measured below the gap by 3% on average, while Abbe numbers were about a quarter too high, and absorption near the edge was often only half the measured."}, "notes": ["Local fields would lower the index and the absorption most for light polarised perpendicular to its layers. In our tests on four layered semiconductors, that index less the one within the layers was 0.2 to 0.6 too high, so a large birefringence may be half the real one, and a small one many times too small or of the wrong sign. If p, d or f levels of Hg and Te form a band edge, spin–orbit coupling mixes them, which can shrink the spread between polarisations.", "The remaining notes are on the crystal's structure and ground state.", "With spin–orbit coupling a gap in r²SCAN+rVV10 is usually too narrow, so it needn't be nearer the real one than the gap without."], "caution": "Some of these results are doubtful; see the notes after them.", "values": {"refractive_index_at_long_wavelengths": 3.45, "electronic_permittivity": 11.9, "refractive_index_at_589_nm": 4.16, "refractive_index_at_589_nm_by_polarisation": {"along a": 3.89, "along b": 4.51, "along c": 4.09}, "birefringence_at_long_wavelengths": 0.713, "birefringence_at_589_nm": 0.617, "abbe_number": null, "onset_of_direct_absorption_at_1_per_μm_eV": 1.0, "onset_above_band_gap_eV": 0.21, "onset_of_direct_absorption_at_10_per_μm_eV": 1.66, "direct_absorption_at_589_nm_per_μm": 22, "efficiency_of_an_ideal_solar_cell_0.5_μm_thick_by_direct_absorption_percent": 21.5}, "measured": ["Measured on HgTe (zincblende, F-43m): electronic permittivity 15.2 (77 K).", "Measured on HgTe (F-43m): electronic permittivity 14 (reststrahlen reflectivity).", "Measured on HgTe (F-43m): refractive index 3.7.", "Measured on HgTe (F-43m): refractive index 3.753 (at 589 nm)."], "structure": {"cell": {"a": 9.196, "b": 4.506, "c": 6.363}, "sites": [["Hg", "4c", 0.2028, 0.25, 0.0775], ["Te", "4c", 0.4152, 0.25, 0.7721]], "relaxed_in": "r²SCAN+rVV10", "starting_structure": "a calculated one from the Alexandria database"}, "ground_state": {"method": "r²SCAN+rVV10", "program": "dft", "energy_above_hull_meV_per_atom": 20, "magnetic_order": "none"}, "notes_on_the_results": {"notes": ["Every transition is moved up by 0.33 eV, which makes the least direct gap 0.99 eV, as in HSE06. The band gap in HSE06 is 0.79 eV, and without phonons nothing is absorbed between the two.", "The transition across r²SCAN+rVV10's least direct gap, at Γ, is allowed: its Kane energy 2|p|²/m is 3.51 eV, as a mean over polarisations (0.00 along a, 11 along b and 0.00 along c).", "Some polarisation reaches 1 per μm at 0.99 eV, and at 1.67 eV all of them do, a spread of 0.69 eV. By axis, it is first reached at 1.67 eV along a, 0.99 eV along b and 1.49 eV along c.", "Up to 8 eV, the mean ε₂, smoothed by 0.1 eV, has peaks of 18 at 3.4 eV and 5.9 at 6.7 eV.", "Light of 589 nm lies above the direct gap, so the index there is the real part of a complex one, which we haven't tested and which can change fast with the wavelength. The mean index doesn't rise from 656 nm to 486, where it is 4.06 and 3.96, so it has no Abbe number.", "Sunlight (AM1.5G) offers 55.3 mA/cm² above the band gap of 0.79 eV, of which a film 500 nm thick on a mirror, with no reflection at its front, absorbs 46.7 by direct transitions. With only the radiative loss of a perfect absorber with that gap, a film's efficiency would be 21.5%.", "Spin–orbit coupling, which is left out, narrows the least direct gap by 0.15 eV, and may move the onsets by as much.", "The onsets share the error of HSE06's gap. In our tests on 27 semiconductors to which it gave under 1 eV, HSE06 missed the measured gap by 0.2 eV on average.", "The remaining notes are on the crystal's structure and ground state.", "The crystal lies 20 meV per atom above another structure of this formula, a measured one (COD 1537778) in space group F-43m.", "In r²SCAN+rVV10, a gap as narrow as this crystal's is often half the real one, or less."]}, "run_times": {"this_property": ["HSE06 single point with band energies (8 atoms, 72 k-points, bands at 3 k-points): 22 s on 16 vCPUs (AMD EPYC).", "r²SCAN+rVV10 single point with independent-particle optics (8 atoms, 120 k-points, 30-point k-mesh for the optics, 118 bands, k·p interpolation between the k-points): 62 s on 4 vCPUs (AMD EPYC).", "r²SCAN+rVV10 single point with independent-particle optics (8 atoms, 120 k-points, 1 k-point for the optics, 14 empty bands): 29 s on 4 vCPUs (AMD EPYC).", "Together these used 12 vCPU-minutes."]}}